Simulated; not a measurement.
{"formula": "Tl2Cu2S3", "space_group": "Pnma", "property": "relaxed structure and formation energy", "method": {"name": "r²SCAN", "program": "our DFT code", "known_error": "On compounds other than oxides and halides in our tests, it missed measured formation enthalpies by 0.06 eV per atom and volumes by 1.6% on average. Its competing phases and elements may have used any of our builds. Put on one zero, their energies agreed within 0.13 meV per atom in nine of ten, but about one magnetic run in fifty ended in another state."}, "notes": ["The values with spin–orbit coupling rest on a further run, with no atom moved. All the others leave it out. In our tests on six compounds, our DFT code and VASP differed by 0.01 eV per atom on average in the coupling's effect on the formation energy.", "The hull is built from a list of measured and predicted phases of these elements, in the same method. Most of those were relaxed by a learned potential and then loosely by DFT, which in a few left the potential's cell as it was.", "In our tests the cohesive energies of 22 transition metals missed by 0.4 eV per atom on average, and a compound carries its elements' errors in proportion.", "Without spin–orbit coupling, which lowers free atoms of Tl, Pb, Bi and Po, the cohesive energy is too high.", "A label such as Tl1 counts that element's sites, in the structure's order.", "The formation energy is relative to hcp Tl, fcc Cu and orthorhombic S₈.", "Our list of phases has no other structure of this formula, so none was compared.", "r²SCAN puts Cu's and Ag's filled d levels too high, so such a compound's gap is typically 0.6 to 1.1 eV too narrow, and can close."], "caution": "Some of these results are doubtful; see the notes after them.", "structure": {"cell": {"a": 12.509, "b": 3.981, "c": 12.446}, "sites": [["Tl", "4c", 0.0663, 0.25, 0.2555], ["Tl", "4c", 0.1752, 0.25, 0.5804], ["Cu", "4c", 0.2021, 0.25, 0.8498], ["Cu", "4c", 0.4256, 0.25, 0.4754], ["S", "4c", 0.1253, 0.25, 0.056], ["S", "4c", 0.3635, 0.25, 0.2953], ["S", "4c", 0.381, 0.25, 0.8793]], "relaxed_in": "r²SCAN", "before_relaxation": {"source": "a calculated one from the Materials Project", "space_group": "Pnma", "cell": {"a": 12.715, "b": 4.014, "c": 12.541}, "sites": [["Tl", "4c", 0.0636, 0.25, 0.2489], ["Tl", "4c", 0.17, 0.25, 0.5747], ["Cu", "4c", 0.2063, 0.25, 0.8426], ["Cu", "4c", 0.4202, 0.25, 0.4744], ["S", "4c", 0.1277, 0.25, 0.0521], ["S", "4c", 0.3608, 0.25, 0.2941], ["S", "4c", 0.3827, 0.25, 0.8728]]}}, "values": {"formation_energy_eV_per_atom": -0.317, "energy_above_hull_meV_per_atom": 38, "cohesive_energy_eV_per_atom": 3.29, "band_gap_eV": 0.26, "gap_is_direct": true, "least_direct_gap_eV": 0.26, "density_g_per_cm3": 6.77, "volume_Å3_per_atom": 22.14, "magnetic_order": "none", "formation_energy_with_spin_orbit_eV_per_atom": -0.289, "band_gap_with_spin_orbit_eV": 0.26, "least_direct_gap_with_spin_orbit_eV": 0.26, "dimensions_of_bonding": 3, "is_polar": false, "nearest_neighbours_Å": {"Cu–S": 2.26, "Tl–S": 2.59}, "neighbours": {"Tl1": "4 S (1 at 2.59, 2 at 2.60 and 1 at 2.61 Å) [TlS₄ tetrahedron, angles 93 to 120°]", "Tl2": "7 S at 3.21 to 3.71 Å and 2 Cu at 3.37 and 3.39 Å [1 more S at 4.26 Å]", "Cu1": "4 S (2 at 2.26, 1 at 2.27 and 1 at 2.74 Å), 2 Cu at 2.99 Å and 1 Tl at 3.37 Å [CuS₄ tetrahedron, uneven bonds, angles 99 to 124°]", "Cu2": "4 S (2 at 2.32, 1 at 2.37 and 1 at 2.53 Å), 4 Cu (2 at 2.79 and 2 at 2.99 Å) and 2 Tl at 3.37 and 3.39 Å [CuS₄ tetrahedron, angles 100 to 118°]", "S1": "4 Cu (2 at 2.32, 1 at 2.53 and 1 at 2.74 Å) and 3 Tl (1 at 2.59 and 2 at 3.21 Å)", "S2": "3 Cu (2 at 2.26 and 1 at 2.37 Å) and 3 Tl (1 at 2.61 and 2 at 3.37 Å)", "S3": "1 Cu at 2.27 Å and 5 Tl (2 at 2.60, 2 at 3.27 and 1 at 3.71 Å)"}, "shortest_distances_of_other_pairs_Å": {"Tl–Tl": 3.98}, "lowest_mixture_of_other_formulas": [{"formula": "TlCu2S3", "space_group": "Cc", "share_of_atoms": 0.429, "formation_energy_eV_per_atom": -0.317, "structure_is_from": "Alexandria"}, {"formula": "TlCu2S2", "space_group": "I4/mmm", "share_of_atoms": 0.357, "formation_energy_eV_per_atom": -0.351, "structure_is_from": "the Materials Project"}, {"formula": "Tl2S", "space_group": "P3", "share_of_atoms": 0.214, "formation_energy_eV_per_atom": -0.436, "structure_is_from": "the Materials Project"}], "energy_above_that_mixture_meV_per_atom": 38}, "notes_on_the_results": {"notes": ["DFT reaches this structure both by itself and after a learned potential has taken the relaxation's first steps. No distortion of lower symmetry was looked for, except any that an order of spins or orbitals brings, so the crystal may be unstable against one.", "With a gap as narrow as this crystal's, r²SCAN can put the wrong valley lowest, as it does in Ge.", "Through its 4 S, Tl1 shares edges with 3 Tl and 1 Cu, and corners with 6 Tl (Tl–S–Tl 98 to 166°) and 7 Cu. Through its 7 S, Tl2 shares faces with 2 Tl, edges with 5 Tl and 4 Cu, and corners with 4 Tl and 9 Cu. Through its 4 S, Cu1 shares edges with 3 Tl and 2 Cu, and corners with 8 Tl and 3 Cu (Cu–S–Cu 102 to 124°). Through its 4 S, Cu2 shares edges with 2 Tl and 4 Cu, and corners with 8 Tl and 3 Cu (Cu–S–Cu 102 to 118°).", "The relaxed crystal is itself among the listed phases, one from the Materials Project, and the Materials Project or the COD lists a sample in its space group.", "No moments survive from a start with parallel spins.", "The band gap is direct, at a point near k = (0, 0, 0.33). Here k is in the reciprocal axes of the conventional cell.", "Spin–orbit coupling changes the gap by at most a third, and on average narrows the direct gaps by under a third of the least one, so the bands are taken not to be inverted by it. Its band edges weren't searched for again with spin–orbit coupling, so its gap with that may be too wide."]}, "run_times": {"relaxation_and_ground_state": ["The learned potential PET-MAD, first guess at the structure, which DFT may not use (28 atoms): 23 s on 4 vCPUs (Intel Xeon).", "Our DFT code, r²SCAN single point, 4 runs (28 atoms): from 17 s (24 k-points, light settings) to 41 s (20 k-points, spin-polarised) on 4 vCPUs (AMD EPYC), summing to 1.9 min.", "Our DFT code, r²SCAN single point, 3 runs (28 atoms): from 12 s (24 k-points, spin-polarised, light settings) to 18 s (96 k-points) on 16 vCPUs (AMD EPYC), summing to 48 s.", "Our DFT code, r²SCAN relaxation, 4 runs (28 atoms): from 13 s (20 k-points, 5 steps) to 32 s (32 k-points, 8 steps) on 16 vCPUs (AMD EPYC), summing to 78 s.", "Our DFT code, r²SCAN single point with band energies, 2 runs (28 atoms, 40 k-points): 16 s (bands at 13 k-points) and 30 s (bands at 75 k-points) on 16 vCPUs (AMD EPYC).", "Our DFT code, r²SCAN+SOC single point with band energies (28 atoms, 24 k-points, bands at 11 k-points): 38 s on 16 vCPUs (AMD EPYC).", "Together these used 65 vCPU-minutes."]}}